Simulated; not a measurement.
{"formula": "CaPdF4", "space_group": "I4/mcm", "property": "elastic stiffness", "method": {"name": "r²SCAN, from the stresses under strains of about 1% with the atoms relaxed, at 0 K", "program": "dft", "known_error": "In our tests of r²SCAN on semiconductors and insulators without moments, the bulk modulus was typically 6% from the measured one (167 crystals), and the shear modulus 4%, mostly too high (57)."}, "notes": ["The constants are the independent ones, in Voigt's notation, with x along a and y in the plane of a and b.", "The first three moduli are a polycrystal's, as Hill's means of Reuss's and Voigt's bounds, and they give the sound speeds and the Debye temperature. The hydrostatic bulk modulus is a single crystal's, in the limit of zero pressure. The minimum conductivity is Cahill's estimate of what vibrations alone would carry in the same solid fully disordered, at high temperature, and isn't the crystal's.", "An elastically stable crystal can still have unstable vibrations.", "The remaining notes are on the crystal's structure and ground state.", "In our tests on compounds of Rh, Ir, Pd, Pt or Au with oxygen or a halogen, the gap in r²SCAN was typically 30 to 50% narrower than HSE06's, which may itself be too wide."], "caution": "The crystal's structure or ground state is in some doubt; see the notes after the results.", "values": {"bulk_modulus_GPa": 86.0, "shear_modulus_GPa": 34.9, "young_modulus_GPa": 92.3, "poisson_ratio": 0.32, "elastically_stable": true, "elastic_constants_GPa": {"C11": 110, "C12": 67.9, "C13": 67.5, "C33": 157, "C44": 40.7, "C66": 40.9}, "density_g_per_cm3": 4.59, "hydrostatic_bulk_modulus_GPa": 84.9, "bulk_modulus_bounds_GPa": [84.9, 87.0], "shear_modulus_bounds_GPa": [33.7, 36.1], "universal_anisotropy_index": 0.38, "bulk_over_shear_modulus": 2.46, "young_moduli_along_x_y_z_GPa": [62.7, 62.7, 106], "linear_compressibilities_along_x_y_z_per_TPa": [4.74, 4.74, 2.29], "longitudinal_sound_speed_km_per_s": 5.37, "transverse_sound_speed_km_per_s": 2.76, "mean_sound_speed_km_per_s": 3.09, "debye_temperature_K": 387, "minimum_lattice_thermal_conductivity_W_per_m_K": 1.1}, "measured": ["Measured: density 4.58 g/cm³ (KBrF4 type, X-ray)."], "structure": {"cell": {"a": 5.529, "c": 10.53}, "sites": [["Ca", "4a", 0, 0, 0.25], ["Pd", "4d", 0, 0.5, 0], ["F", "16l", 0.1766, 0.6766, 0.136]], "relaxed_in": "r²SCAN", "starting_structure": "a calculated one from the Materials Project"}, "ground_state": {"method": "r²SCAN", "program": "dft", "energy_above_hull_meV_per_atom": 8, "magnetic_order": "none"}, "notes_on_the_results": {"notes": ["The remaining notes are on the crystal's structure and ground state.", "Learned potentials relaxed some other structures of this formula and put them higher, and DFT didn't calculate them, so one may still be lower."]}, "run_times": {"this_property": ["r²SCAN relaxation in a fixed cell for the elastic constants, 4 runs (12 atoms, 147 k-points): from 7 s to 10 s (both of those: 3 steps) on 16 vCPUs (AMD EPYC), summing to 35 s."]}}